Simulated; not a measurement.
{"reaction": "SiCp(NMe2)3 → SiCp(NMe2)2 + NMe2", "what": "Loss of NMe2 from (cyclopentadienyl)tris(dimethylamino)silane as a radical, in the gas", "ligands": {"Cp": "cyclopentadienyl", "NMe2": "dimethylamido"}, "about": "Each species is calculated as one uncharged molecule in vacuum, in its lowest form found, whatever its form in a real solid, liquid or vapour. Molecules are chosen to fill series, and some have never been made.", "series": ["Loss of NMe2 from MCp(NMe2)3 as a radical, in the gas", "Loss of X from SiCpX3 as a radical, in the gas", "Loss of NMe2 from Si(NMe2)3Z as a radical, in the gas"], "method": {"program": "The DFT code, in Gaussian basis sets, with all electrons and scalar relativity (X2C).", "structures": "Shapes, conformers and spins were searched with the learned potential OrbMol-v2. The lowest few of each spin were then relaxed in PBE0-D3(BJ), which also gave the harmonic vibrations. That used x2c-TZVPPall on C and H, and the energies' basis on other atoms.", "energies": "Single points on those structures, each with a search for lower electronic states, in x2c-TZVPPall (quadruple zeta from K on) with added diffuse functions, and with no counterpoise correction. Open shells are unrestricted, and so is a singlet where that lowers it. Each species has the spin that is lowest in ωB97M-V, which is the main method. ωB97M(2) is a double hybrid.", "CCSD(T)": "On restricted Hartree–Fock orbitals, in x2c-TZVPPall, plus MP2's change on going to x2c-QZVPPall with added diffuse functions. Hf to Hg instead have cc-pwCVTZ-PP and cc-pwCVQZ-PP, with core potentials. The valence is correlated, with any shells just under it, and the rest is frozen. It isn't extrapolated to a complete basis.", "thermal_terms": "An ideal gas at 1 bar, of rigid rotors with PBE0-D3(BJ)'s unscaled harmonic vibrations. The entropy of modes under about 100 cm⁻¹ is damped by Grimme's formula. Only one conformer counts, so entropies and free energies of floppy molecules are rough. All the methods share these terms, and the spin–orbit shift.", "charges_and_bond_orders": "Intrinsic charges and spin populations come from the DFT code's own form of intrinsic atomic orbitals, and bond orders are Wiberg–Mayer indices in similar orbitals.", "spin_orbit_coupling": "Only degenerate radicals' first-order lowering is counted, from their PBE0 orbitals, or for a free atom from the DFT code's built-in PBE atom."}, "check_against_measurements": "This reaction counts as unchecked, as the check had too few cases like it. On 36 measured main-group bond enthalpies (nearly all to H, halogens or alkyls, and none of them to Ga or In), ωB97M-V is off by a mean of 10 kJ/mol (3.1%), and passes the marks that were set beforehand.", "check_of_the_search": "Of 139 random reactions that were searched again, with 2.5 times the effort and other random starts, 0 of 263 species and 2 of 32 saddles came out over 4 kJ/mol lower. The largest fall in a barrier was 41 kJ/mol (13%). The reaction enthalpies moved by a mean of 0.1 kJ/mol (0.04%). That leaves out 1 whose repeat hadn't ended.", "products_less_reactants": {"enthalpy_at_298_K_kJ_per_mol": {"ωB97M-V": 411.5, "PBE0-D3(BJ)": 379.4, "r²SCAN-D4": 361.1, "ωB97M(2)": 410.0, "CCSD(T)": 406.1}, "agreement": "The 5 values agree on its sign. They span 50 kJ/mol, or 12% of ωB97M-V's.", "its_parts_kJ_per_mol": {"ωB97M-V electronic energy": 426.0, "spin–orbit shift": 0.0, "PBE0-D3(BJ) zero-point energy": -17.7, "heating to 298 K": 3.2}, "PBE0-D3(BJ)_entropy_at_298_K_J_per_mol_K": 212, "ωB97M-V_Gibbs_energy_at_1_bar_kJ_per_mol": {"298 K": 348, "500 K": 305, "700 K": 262}, "D3(BJ)_dispersion's_part_of_PBE0's_value_kJ_per_mol": 26.1}, "the_broken_bond_in_PBE0-D3(BJ)": {"ligand": "NMe2", "distances_Å": {"Si–N": 1.726}, "bond_order": 0.81, "relaxed_force_constant_N_per_m": 379, "ligand's_intrinsic_charge_e": -0.36, "ligand's_Bader_charge_e": -0.79, "electronic_energy_to_part_the_unrelaxed_fragments_kJ_per_mol": 397, "their_relaxation_afterwards_kJ_per_mol": {"the rest": -3, "the ligand": -1}}, "ceilings_on_the_rate": {"method": "A rough ceiling, as no path was searched: the equilibrium constant, times the rate at which the two products would rejoin if every collision of hard spheres 5 Å across did so, and at most kT/h. A barrier to rejoining, a change of spin or the need to line up makes the real rate lower, perhaps by powers of ten. It's the forward rate alone, in the high-pressure limit, so a small molecule at a reactor's pressure can be far slower, and a surface far faster. The rates aren't checked against measurements, and an error of 10 kJ/mol changes one 8-fold at 300 °C. The methods share their entropies, whose error can be tenfold too, and isn't in the spread.", "200 °C": {"log10_of_the_rate_per_s": {"ωB97M-V": -24.5, "PBE0-D3(BJ)": -20.9, "r²SCAN-D4": -18.9, "ωB97M(2)": -24.3, "CCSD(T)": -23.9}, "spread_across_methods_in_powers_of_ten": 5.6, "in_ωB97M-V": {"set_by": "the products' parting", "ΔH_kJ_per_mol": 411, "log10_of_the_prefactor_of_exp(−ΔH/RT)_per_s": 20.9}}, "300 °C": {"log10_of_the_rate_per_s": {"ωB97M-V": -16.6, "PBE0-D3(BJ)": -13.6, "r²SCAN-D4": -12.0, "ωB97M(2)": -16.4, "CCSD(T)": -16.1}, "spread_across_methods_in_powers_of_ten": 4.6, "in_ωB97M-V": {"set_by": "the products' parting", "ΔH_kJ_per_mol": 410, "log10_of_the_prefactor_of_exp(−ΔH/RT)_per_s": 20.8}}, "400 °C": {"log10_of_the_rate_per_s": {"ωB97M-V": -11.0, "PBE0-D3(BJ)": -8.5, "r²SCAN-D4": -7.1, "ωB97M(2)": -10.9, "CCSD(T)": -10.6}, "spread_across_methods_in_powers_of_ten": 3.9, "in_ωB97M-V": {"set_by": "the products' parting", "ΔH_kJ_per_mol": 409, "log10_of_the_prefactor_of_exp(−ΔH/RT)_per_s": 20.7}}}, "species": [{"species": "SiCp(NMe2)3", "name": "(cyclopentadienyl)tris(dimethylamino)silane", "formula": "C11H23N3Si", "spin": "singlet", "starts_relaxed": {"by the learned potential": 40, "by DFT, until clearly higher": 3}, "in_PBE0-D3(BJ)": {"bonds_to_the_centre": [{"ligand": "Cp", "count": 1, "binds": "by 1 of its 5 possible donor atoms", "distances_Å": {"Si–C": [1.916, 2.723, 2.723, 3.515, 3.515]}, "sum_of_those_bonds'_orders": 0.82, "relaxed_force_constant_N_per_m": 220, "ligand's_intrinsic_charge_e": -0.36}, {"ligand": "NMe2", "count": 2, "distances_Å": {"Si–N": 1.726}, "bond_order": 0.81, "relaxed_force_constant_N_per_m": 379, "ligand's_intrinsic_charge_e": -0.36}, {"ligand": "NMe2", "count": 1, "distances_Å": {"Si–N": 1.71}, "bond_order": 0.86, "relaxed_force_constant_N_per_m": 435, "ligand's_intrinsic_charge_e": -0.34}], "angles_degrees": {"Cp–Si–N": [107, 114], "N–Si–N": [106, 117]}, "centre's_charge_e": {"intrinsic": 1.42, "Bader": 3.07}, "dipole_moment_D": 1.22, "highest_filled_level_eV": -5.74, "orbital_gap_eV": 5.43, "zero_point_energy_kJ_per_mol": 875.3, "entropy_at_298_K_J_per_mol_K": 570, "strongest_harmonic_infrared_bands_[cm⁻¹,km/mol]": [[730, 272], [1021, 357], [1240, 195], [2980, 318], [3015, 196]], "atoms_Å": "Si 0.000 0.000 0.000; C -1.285 2.396 -0.144; C -1.142 1.293 0.833; C -2.489 0.681 0.872; C -3.272 1.284 -0.051; C -2.525 2.348 -0.680; H -0.494 3.080 -0.413; H -0.714 1.567 1.801; H -2.762 -0.153 1.502; H -4.291 1.014 -0.291; H -2.903 2.992 -1.463; C 2.562 0.080 -0.993; N 1.523 0.768 -0.265; C 2.045 1.826 0.560; H 3.100 0.773 -1.652; H 3.304 -0.380 -0.324; H 2.136 -0.708 -1.615; H 2.574 2.569 -0.051; H 2.759 1.457 1.311; H 1.248 2.346 1.089; C -1.535 -1.557 -1.701; N -0.535 -0.532 -1.535; C -0.293 0.211 -2.747; H -2.484 -1.136 -2.054; H -1.211 -2.308 -2.434; H -1.724 -2.061 -0.754; H 0.100 -0.443 -3.537; H -1.215 0.671 -3.123; H 0.429 1.006 -2.568; C 0.684 -2.596 0.588; N 0.005 -1.397 1.014; C -0.183 -1.355 2.440; H 0.111 -3.489 0.869; H 1.682 -2.692 1.040; H 0.803 -2.605 -0.496; H -0.777 -2.214 2.779; H 0.770 -1.384 2.989; H -0.713 -0.453 2.744"}}, {"species": "SiCp(NMe2)2", "name": "(cyclopentadienyl)bis(dimethylamido)silicon", "formula": "C9H17N2Si", "spin": "doublet", "⟨S²⟩_in_ωB97M-V": 0.753, "starts_relaxed": {"by the learned potential": 40, "by DFT, until clearly higher": 3}, "in_PBE0-D3(BJ)": {"bonds_to_the_centre": [{"ligand": "Cp", "count": 1, "binds": "by 1 of its 5 possible donor atoms", "distances_Å": {"Si–C": [1.954, 2.717, 2.726, 3.478, 3.484]}, "sum_of_those_bonds'_orders": 0.88, "relaxed_force_constant_N_per_m": 164, "ligand's_intrinsic_charge_e": -0.34}, {"ligand": "NMe2", "count": 1, "distances_Å": {"Si–N": 1.713}, "bond_order": 0.93, "relaxed_force_constant_N_per_m": 424, "ligand's_intrinsic_charge_e": -0.32}, {"ligand": "NMe2", "count": 1, "distances_Å": {"Si–N": 1.728}, "bond_order": 0.93, "relaxed_force_constant_N_per_m": 388, "ligand's_intrinsic_charge_e": -0.3}], "angles_degrees": {"Cp–Si–N": [108, 114], "N–Si–N": [107]}, "centre's_charge_e": {"intrinsic": 0.96, "Bader": 2.2}, "centre's_intrinsic_spin_population": 0.7, "dipole_moment_D": 1.4, "highest_filled_level_eV": -4.75, "orbital_gap_eV": 3.2, "zero_point_energy_kJ_per_mol": 654.9, "entropy_at_298_K_J_per_mol_K": 503, "strongest_harmonic_infrared_bands_[cm⁻¹,km/mol]": [[714, 104], [925, 119], [1021, 290], [2991, 407], [3029, 150]], "atoms_Å": "Si 0.000 0.000 0.000; C -1.641 1.533 1.546; C -0.393 0.772 1.752; C 0.639 1.807 1.926; C 0.073 3.023 1.719; C -1.339 2.852 1.488; H -2.613 1.081 1.414; H -0.425 -0.060 2.455; H 1.682 1.606 2.122; H 0.593 3.971 1.715; H -2.037 3.654 1.292; C 1.241 1.944 -1.578; N 0.080 1.146 -1.270; C -1.099 1.533 -2.003; H 2.092 1.622 -0.978; H 1.513 1.857 -2.638; H 1.061 3.005 -1.363; H -1.940 0.892 -1.732; H -0.940 1.444 -3.085; H -1.384 2.571 -1.787; C 2.114 -1.300 1.312; N 1.547 -0.762 0.102; C 2.174 -1.286 -1.089; H 1.627 -0.887 2.194; H 3.181 -1.055 1.377; H 2.026 -2.394 1.358; H 3.233 -1.004 -1.124; H 1.687 -0.888 -1.980; H 2.120 -2.382 -1.130"}}, {"species": "NMe2", "name": "dimethylaminyl radical", "formula": "C2H6N", "smiles": "C[N]C", "spin": "doublet", "⟨S²⟩_in_ωB97M-V": 0.754}], "run_times": ["search over shapes, conformers and spins, with the learned potential OrbMol-v2, 3 runs (9 to 38 atoms): 11 to 426 s each on 4 vCPUs (AMD EPYC).", "PBE0-D3(BJ) relaxations and vibrations, in the DFT code, 2 runs (29 to 38 atoms): 364 to 390 s each on 16 vCPUs (AMD EPYC).", "single points in four functionals, with PBE0's charges and bond orders, in the DFT code, 2 runs (29 to 38 atoms): 140 to 223 s each on 16 vCPUs (AMD EPYC).", "PBE0-D3(BJ) relaxations and vibrations, in the DFT code (9 atoms): 16 s on 4 vCPUs (AMD EPYC).", "single points in four functionals, with PBE0's charges and bond orders, in the DFT code (9 atoms): 31 s on 4 vCPUs (AMD EPYC).", "CCSD(T) in a triple-zeta basis, and MP2 in a quadruple-zeta one, in the DFT code (38 atoms): 107 s on one H200.", "CCSD(T) in a triple-zeta basis, and MP2 in a quadruple-zeta one, in the DFT code (29 atoms): 139 s on one H100.", "CCSD(T) in a triple-zeta basis, and MP2 in a quadruple-zeta one, in the DFT code (9 atoms): 28 s on 8 vCPUs (AMD EPYC).", "PBE0-D3(BJ) single points of the two unrelaxed fragments, in the DFT code (29 atoms): 19 s on 8 vCPUs (AMD EPYC)."]}